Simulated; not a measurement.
{"subject": "A step of wet etching: the Si–Si bond of SiH₂(SiH₃)–SiH₃, attacked in water by H₂O₂, as an oxidant, with 3 further water molecules", "context": "The cluster is a free molecule that stands for one site of silicon, with no lattice to hold it. The etchant is met in peroxide baths. Clusters and etchants are crossed systematically, so this needn't be a workable etch, and one step's rate isn't a film's etch rate.", "cluster_smiles": "[SiH3][SiH2:1][SiH3:2]", "etchant_smiles": "[OH:3][OH:4]", "numbered_atoms": "1 is the centre, 2 leaves it, and 3 or an atom like it attacks, and parts from 4. Protons on N, O, S and halogens are free to move, so the names are of the starting forms.", "total_charge": 0, "method": {"search": "A learned potential (OrbMol-v2), with a correction for the solvent that we fitted to DFT, searched at random for the complexes, intermediates and saddles, with protons passing directly or by way of the other molecules. It kept only paths on which the named etchant breaks the named bond, though a water may bind the centre too, and which leave the cluster's other bonds whole. So an attack by another of the molecules, on another bond or on a capping group may be faster. Most of that search ran on a quicker network that we taught to copy the potential, which then refined the lowest. All structures are closed shells, so no path by way of radicals, or of the solid's own electrons and holes, was searched.", "structures_and_vibrations": "B3LYP-D4 in PySCF, in a C-PCM continuum of water with SMD's radii (but at least 2 Å for metals), then converged the lowest candidates, followed each saddle downhill to both its ends by relaxations in short steps, and gave the vibrations, by differences of its forces. Its basis is def2-SVP on H to F, and def2-TZVP on heavier atoms without the main groups' f functions, with diffuse functions on N, chalcogens and halogens. Every structure, vibration and energy here is from DFT or beyond. ", "energies": "Final energies are single points by PySCF, in the def2-TZVPD basis with density fitting, in SMD's continuum of water at 25 °C, with SMD18's radii for Br and I and at least 2 Å for each metal. Elements past Kr have def2's scalar-relativistic core potentials, and there is no other relativity, no spin–orbit coupling and no counterpoise correction. The second continuum is C-PCM, with 1.2 times the van der Waals radii (1.32 Å for H, and at least 2.4 Å for metals) and no surface tensions. The values in a vacuum are on the same structures. There most ions with two or more negative charges don't bind their last electrons, which only the basis holds in. CCSD(T) is a composite estimate of its basis limit in a vacuum, with ωB97M-V's solvation energy added: Hartree–Fock in quadruple zeta, MP2's correlation extrapolated from triple and quadruple zeta (both by PySCF), and Psi4's DLPNO-CCSD(T) less its local MP2 in triple zeta, with its normal cut-offs, but for a tight one on pairs and looser ones on triples. The bases are jun-cc-pV(n+d)Z for H, B to F and Al to Cl, cc-pwCVnZ for the d block, and aug-cc-pwCVnZ less its highest diffuse shell for the heavier p block, with core potentials from Cu on. The d block's outer cores and the heavier p block's d shells are correlated, and other cores are frozen. On 14 small reactions of ours, the local approximation was 0.014 eV (0.6% of their mean size) from canonical CCSD(T) on average, and at most 0.04 eV (3%), and bound every complex a little too weakly.", "charges_and_bond_orders": "Charges, Wiberg's bond orders (both in intrinsic atomic orbitals) and frontier levels are ωB97M-V's in SMD. Atoms are numbered by their lines in that point's own structure, and angles are in degrees.", "free_energies": "A free energy adds to each method's energy the zero-point and thermal terms of a rigid rotor and harmonic oscillator, with Grimme's free-rotor entropy for soft modes, at 1 mol/L. Each state is the lowest arrangement that was found for it, with no symmetry number or entropy of conformers, so values are for one bond. Changes of conformer and of hydrogen bonds, the moves of protons away from an intermediate's centre or within the reactants' and products' complexes, and a metal's uptake of water are all taken to be fast.", "barriers_and_rates": "The barrier is the largest rise in free energy along the path, from the separate reactants, their complex, or any intermediate that is reached before that rise's top. B3LYP-D4, with estimated thermal terms, judges which minima off the path are so reached. But where such a minimum seemed deep enough to raise the barrier, and its way in lay within about 30 kJ/mol of that top, ωB97M-V at 25 °C settles it for all methods. Every method's barrier is along the path that is lowest by ωB97M-V, which needn't be its own lowest. Rates are Eyring's, with no tunnelling or recrossing. The continuum is that of pure water at 25 °C at every temperature, which is a rough stand-in for a hot or concentrated bath, and its own entropy is counted in the energy. Bringing molecules together costs a gas's entropy here, so a barrier from the separate reactants probably grows too fast with temperature, by roughly 15 kJ/mol in 100 K, and these rates give no reliable activation energy."}, "known_errors": "These calculations missed their check against measurements, in every method. On 31 measured rates of molecules in water, ωB97M-V's barriers are 13 kJ/mol (17%) off on average, which is over a hundredfold in rate. It orders 49 of 53 clearly different pairs of molecules' rates rightly, but its differences are about as far off as the measured ones are large. Against 19 etch rates of Si, Ge and their compounds, each taken as one site's barrier, it's 27 kJ/mol (30%) off, and orders only 16 of 21 clear pairs rightly, so it doesn't predict selectivities. Its 22 activation energies are 30 kJ/mol (51%) too low on average. No molecule tested an oxidation, fluoride's attack on Si, or any bond of Si or Ge but Si–O, and nothing tested HfO₂, ZrO₂, a low-k film or any III–V compound but AlN. For Si–Si and Si–H bonds, ωB97M-V's barriers are 4 kJ/mol (5%) off on average against five etch rates of silicon, in baths with no oxidant. In our oxidations by peroxides, ωB97M-V is on average 14 kJ/mol (about 12% of the barrier) above CCSD(T) at 100 highest saddles whose O–O is over 1.7 Å, by up to 49, but on average level with it at 292 shorter ones. So a barrier with a long O–O is probably too high, and its choice between two mechanisms with unlike O–O lengths is unreliable. The products' complex is the lowest oxidised form that was found, which may lie further steps beyond the last saddle. In our own tests, three new searches in place of the one, with an earlier and less thorough way of following them up, moved 102 barriers by 4 kJ/mol (6%) on average, 13 of them by over 10, and by at most 26. Converging and vibrating the structures again in a triple-zeta basis on every atom moved 21 smaller cases' barriers by 1.2 kJ/mol (1.4%) on average, and by at most 4. The forces leave out the grid's response. Adding it, on a finer grid, moved 34 structures' free energies by 0.3 kJ/mol on average (0.4% of a typical barrier), and by at most 3.", "separate_reactants": {"about": "The zero of every level is the cluster alone at 1 mol/L, and the etchant together with its waters at 1 mol/L, each in the continuum.", "cluster": {"centre": "Si2", "centre's_charge": 0.2, "centre's_neighbours": [{"atoms": "Si2–Si3", "group": "SiH₃, which leaves", "length_ang": 2.348, "bond_order": 1.01, "charge": 0.4}, {"atoms": "Si2–Si1", "group": "SiH₃", "length_ang": 2.347, "bond_order": 1.01, "charge": 0.4, "angle_from_the_leaving_atom": 111}, {"atoms": "Si2–H7", "group": "H", "length_ang": 1.489, "bond_order": 0.96, "charge": -0.11, "angle_from_the_leaving_atom": 110}, {"atoms": "Si2–H8", "group": "H", "length_ang": 1.489, "bond_order": 0.96, "charge": -0.11, "angle_from_the_leaving_atom": 110}], "highest_filled_eV": -9.796, "lowest_empty_eV": 1.121}, "etchant_with_its_waters": {"molecules": "H₂O₂ + 3 H₂O", "highest_filled_eV": -10.452}}, "mechanism": "oxidation in several steps", "lowest_path_found": [{"point": "the reactants' complex", "molecules": "Si₃H₈ + H₂O₂ + 3 H₂O", "free_energy_at_25_C_kJ_per_mol": {"ωB97M-V": 31.2, "PBE0-D3(BJ)": 29.9, "r²SCAN-D4": 30.7, "LC-ωPBE-D3(BJ)": 30.4, "CCSD(T)": 33.9, "ωB97M-V in C-PCM": 38.6}, "energy_without_thermal_terms_by_ωB97M-V_kJ_per_mol": -19.3, "centre": "Si2", "centre's_charge": 0.2, "centre's_neighbours": [{"atoms": "Si2–Si3", "group": "SiH₃, which leaves", "length_ang": 2.347, "bond_order": 1.01, "charge": 0.4}, {"atoms": "Si2–Si1", "group": "SiH₃", "length_ang": 2.347, "bond_order": 1.01, "charge": 0.4, "angle_from_the_leaving_atom": 110}, {"atoms": "Si2–H12", "group": "H", "length_ang": 1.49, "bond_order": 0.96, "charge": -0.11, "angle_from_the_leaving_atom": 109}, {"atoms": "Si2–H13", "group": "H", "length_ang": 1.486, "bond_order": 0.96, "charge": -0.12, "angle_from_the_leaving_atom": 110}]}, {"point": "saddle 1", "what": "Between the two ends of its descents, Si3–O5 forms, H18 moves from O7 to O8 and H19 moves from O5 to O7.", "unstable_mode_per_cm": "670i", "that_mode_mostly_changes": ["O7–H18", "O8–H18"], "free_energy_at_25_C_kJ_per_mol": {"ωB97M-V": 111.8, "PBE0-D3(BJ)": 105.4, "r²SCAN-D4": 95.1, "LC-ωPBE-D3(BJ)": 112.9, "CCSD(T)": 127.6, "ωB97M-V in C-PCM": 118.4}, "energy_without_thermal_terms_by_ωB97M-V_kJ_per_mol": 63.1, "centre": "Si2", "centre's_charge": 0.16, "centre's_neighbours": [{"atoms": "Si2–Si3", "group": "SiH₃(O), which leaves", "length_ang": 2.357, "bond_order": 0.97, "charge": 0.51}, {"atoms": "Si2–Si1", "group": "SiH₃", "length_ang": 2.348, "bond_order": 1.01, "charge": 0.38, "angle_from_the_leaving_atom": 112}, {"atoms": "Si2–H12", "group": "H", "length_ang": 1.494, "bond_order": 0.95, "charge": -0.13, "angle_from_the_leaving_atom": 110}, {"atoms": "Si2–H13", "group": "H", "length_ang": 1.491, "bond_order": 0.95, "charge": -0.13, "angle_from_the_leaving_atom": 114}], "other_changing_bonds": [{"atoms": "Si3–O5", "length_ang": 2.06, "bond_order": 0.26}, {"atoms": "O5–H19", "length_ang": 1.489, "bond_order": 0.22}, {"atoms": "O7–H18", "length_ang": 1.238, "bond_order": 0.4}, {"atoms": "O7–H19", "length_ang": 1.049, "bond_order": 0.62}, {"atoms": "O8–H18", "length_ang": 1.188, "bond_order": 0.44}]}, {"point": "intermediate 1", "what": "an intermediate with the bond whole", "molecules": "Si₃H₉O₂⁻ + H₃O⁺ + 2 H₂O", "free_energy_at_25_C_kJ_per_mol": {"ωB97M-V": 110.9, "PBE0-D3(BJ)": 104.3, "r²SCAN-D4": 93.5, "LC-ωPBE-D3(BJ)": 114.9, "CCSD(T)": 126.4, "ωB97M-V in C-PCM": 121.7}, "energy_without_thermal_terms_by_ωB97M-V_kJ_per_mol": 57.5, "centre": "Si2", "centre's_charge": 0.15, "centre's_neighbours": [{"atoms": "Si2–Si3", "group": "SiH₃(O), which leaves", "length_ang": 2.365, "bond_order": 0.93, "charge": 0.54}, {"atoms": "Si2–Si1", "group": "SiH₃", "length_ang": 2.348, "bond_order": 1.01, "charge": 0.38, "angle_from_the_leaving_atom": 107}, {"atoms": "Si2–H12", "group": "H", "length_ang": 1.493, "bond_order": 0.95, "charge": -0.12, "angle_from_the_leaving_atom": 109}, {"atoms": "Si2–H13", "group": "H", "length_ang": 1.493, "bond_order": 0.94, "charge": -0.13, "angle_from_the_leaving_atom": 119}]}, {"point": "saddle 2", "what": "Between the two ends of its descents, Si2–O4 forms, Si2–Si3 breaks, O4–O5 breaks and H19 moves from O6 to O5.", "unstable_mode_per_cm": "536i", "that_mode_mostly_changes": ["O4–O5", "Si2–O4", "O5–H19"], "free_energy_at_25_C_kJ_per_mol": {"ωB97M-V": 134.6, "PBE0-D3(BJ)": 119.3, "r²SCAN-D4": 87.0, "LC-ωPBE-D3(BJ)": 153.9, "CCSD(T)": 140.4, "ωB97M-V in C-PCM": 144.3}, "energy_without_thermal_terms_by_ωB97M-V_kJ_per_mol": 82.8, "centre": "Si2", "centre's_charge": 0.16, "centre's_neighbours": [{"atoms": "Si2–Si3", "group": "SiH₃(O), which leaves", "length_ang": 2.441, "bond_order": 0.74, "charge": 0.65}, {"atoms": "Si2–Si1", "group": "SiH₃", "length_ang": 2.349, "bond_order": 1.0, "charge": 0.38, "angle_from_the_leaving_atom": 103}, {"atoms": "Si2–O4", "group": "O(O)(Si)", "length_ang": 2.602, "bond_order": 0.16, "charge": -0.57, "hydrogen_bonds_accepted": 1, "angle_from_the_leaving_atom": 42}, {"atoms": "Si2–H12", "group": "H", "length_ang": 1.494, "bond_order": 0.95, "charge": -0.12, "angle_from_the_leaving_atom": 105}, {"atoms": "Si2–H13", "group": "H", "length_ang": 1.491, "bond_order": 0.94, "charge": -0.14, "angle_from_the_leaving_atom": 126}], "other_changing_bonds": [{"atoms": "Si3–O4", "length_ang": 1.806, "bond_order": 0.45}, {"atoms": "O4–O5", "length_ang": 1.633, "bond_order": 0.79}, {"atoms": "O5–H19", "length_ang": 1.405, "bond_order": 0.26}, {"atoms": "O6–H19", "length_ang": 1.076, "bond_order": 0.57}]}, {"point": "the products' complex", "molecules": "Si₃H₈O + 4 H₂O", "free_energy_at_25_C_kJ_per_mol": {"ωB97M-V": -462.1, "PBE0-D3(BJ)": -438.4, "r²SCAN-D4": -450.4, "LC-ωPBE-D3(BJ)": -452.4, "CCSD(T)": -465.5, "ωB97M-V in C-PCM": -459.4}, "energy_without_thermal_terms_by_ωB97M-V_kJ_per_mol": -520.0, "centre": "Si2", "centre's_charge": 0.84, "centre's_neighbours": [{"atoms": "Si2–Si3", "group": "SiH₃(O), which leaves", "length_ang": 3.12, "bond_order": 0, "charge": 1.01}, {"atoms": "Si2–Si1", "group": "SiH₃", "length_ang": 2.351, "bond_order": 0.97, "charge": 0.35}, {"atoms": "Si2–O5", "group": "O(Si)", "length_ang": 1.666, "bond_order": 0.71, "charge": -1.0, "hydrogen_bonds_accepted": 1}, {"atoms": "Si2–H12", "group": "H", "length_ang": 1.487, "bond_order": 0.92, "charge": -0.16}, {"atoms": "Si2–H13", "group": "H", "length_ang": 1.483, "bond_order": 0.93, "charge": -0.15}]}], "barrier": {"at_25_C_kJ_per_mol": {"ωB97M-V": 134.6, "PBE0-D3(BJ)": 119.3, "r²SCAN-D4": 95.1, "LC-ωPBE-D3(BJ)": 153.9, "CCSD(T)": 140.4, "ωB97M-V in C-PCM": 144.3}, "range_over_the_methods_kJ_per_mol": 58.8, "that_range_as_percent_of_ωB97M-V's_barrier": 44, "by_ωB97M-V_it_runs": "from the separate reactants to saddle 2", "its_parts_by_ωB97M-V_kJ_per_mol": {"energy_in_a_vacuum": 67.6, "the_continuum": 15.2, "zero_point_energy": -1.6, "thermal_enthalpy": -2.9, "minus_T_times_entropy": 56.3}, "the_same_rise_by_the_structures'_B3LYP-D4_kJ_per_mol": 131.9}, "rates": [{"celsius": 25, "barrier_by_ωB97M-V_kJ_per_mol": 134.6, "log10_of_the_rate_per_second_with_1_mol_per_L_of_etchant": {"ωB97M-V": -10.8, "PBE0-D3(BJ)": -8.1, "r²SCAN-D4": -3.9, "LC-ωPBE-D3(BJ)": -14.2, "CCSD(T)": -11.8, "ωB97M-V in C-PCM": -12.5}, "log10_of_the_dilute_rate_constant_from_the_separate_reactants_by_ωB97M-V_L_per_mol_s": -10.8}, {"celsius": 80, "barrier_by_ωB97M-V_kJ_per_mol": 145.4, "log10_of_the_rate_per_second_with_1_mol_per_L_of_etchant": {"ωB97M-V": -8.6, "PBE0-D3(BJ)": -6.4, "r²SCAN-D4": -2.8, "LC-ωPBE-D3(BJ)": -11.5, "CCSD(T)": -9.5, "ωB97M-V in C-PCM": -10.1}}], "another_path": {"mechanism": "oxidation in several steps", "points": ["the reactants' complex", {"point": "saddle 3", "what": "Between the two ends of its descents, Si2–O4 forms, H17 moves from O4 to O8 and H23 moves from O8 to O6.", "unstable_mode_per_cm": "91i", "that_mode_mostly_changes": ["Si2–O4"], "free_energy_at_25_C_kJ_per_mol": {"ωB97M-V": 112.9, "PBE0-D3(BJ)": 104.3, "r²SCAN-D4": 93.9, "LC-ωPBE-D3(BJ)": 114.4, "CCSD(T)": 128.4, "ωB97M-V in C-PCM": 120.4}, "energy_without_thermal_terms_by_ωB97M-V_kJ_per_mol": 66.3, "centre": "Si2", "centre's_charge": 0.37, "centre's_neighbours": [{"atoms": "Si2–Si3", "group": "SiH₃, which leaves", "length_ang": 2.416, "bond_order": 0.88, "charge": 0.26}, {"atoms": "Si2–Si1", "group": "SiH₃", "length_ang": 2.351, "bond_order": 0.97, "charge": 0.35, "angle_from_the_leaving_atom": 97}, {"atoms": "Si2–O4", "group": "O(O)", "length_ang": 2.179, "bond_order": 0.21, "charge": -0.51, "hydrogen_bonds_accepted": 2, "angle_from_the_leaving_atom": 178}, {"atoms": "Si2–H12", "group": "H", "length_ang": 1.492, "bond_order": 0.92, "charge": -0.15, "angle_from_the_leaving_atom": 97}, {"atoms": "Si2–H13", "group": "H", "length_ang": 1.488, "bond_order": 0.93, "charge": -0.14, "angle_from_the_leaving_atom": 97}], "other_changing_bonds": [{"atoms": "O6–H23", "length_ang": 1.068, "bond_order": 0.58}, {"atoms": "O8–H23", "length_ang": 1.428, "bond_order": 0.25}]}, {"point": "intermediate 2", "what": "an adduct", "molecules": "Si₃H₉O₂⁻ + H₃O⁺ + 2 H₂O", "free_energy_at_25_C_kJ_per_mol": {"ωB97M-V": 111.5, "PBE0-D3(BJ)": 103.8, "r²SCAN-D4": 93.3, "LC-ωPBE-D3(BJ)": 115.6, "CCSD(T)": 126.6, "ωB97M-V in C-PCM": 120.2}, "energy_without_thermal_terms_by_ωB97M-V_kJ_per_mol": 61.3, "centre": "Si2", "centre's_charge": 0.43, "centre's_neighbours": [{"atoms": "Si2–Si3", "group": "SiH₃, which leaves", "length_ang": 2.451, "bond_order": 0.83, "charge": 0.22}, {"atoms": "Si2–Si1", "group": "SiH₃", "length_ang": 2.358, "bond_order": 0.95, "charge": 0.32, "angle_from_the_leaving_atom": 93}, {"atoms": "Si2–O4", "group": "O(O)", "length_ang": 2.005, "bond_order": 0.29, "charge": -0.51, "hydrogen_bonds_accepted": 2, "angle_from_the_leaving_atom": 179}, {"atoms": "Si2–H12", "group": "H", "length_ang": 1.495, "bond_order": 0.91, "charge": -0.17, "angle_from_the_leaving_atom": 94}, {"atoms": "Si2–H13", "group": "H", "length_ang": 1.492, "bond_order": 0.91, "charge": -0.16, "angle_from_the_leaving_atom": 94}]}, {"point": "saddle 4", "what": "Between the two ends of its descents, Si3–O4 forms, Si2–Si3 breaks, O4–O5 breaks and H17 moves from O8 to O5.", "unstable_mode_per_cm": "546i", "that_mode_mostly_changes": ["O4–O5", "Si3–O4"], "free_energy_at_25_C_kJ_per_mol": {"ωB97M-V": 140.4, "PBE0-D3(BJ)": 125.9, "r²SCAN-D4": 93.3, "LC-ωPBE-D3(BJ)": 162.5, "CCSD(T)": 143.0, "ωB97M-V in C-PCM": 147.8}, "energy_without_thermal_terms_by_ωB97M-V_kJ_per_mol": 90.7, "centre": "Si2", "centre's_charge": 0.5, "centre's_neighbours": [{"atoms": "Si2–Si3", "group": "SiH₃, which leaves", "length_ang": 2.444, "bond_order": 0.74, "charge": 0.34}, {"atoms": "Si2–Si1", "group": "SiH₃", "length_ang": 2.349, "bond_order": 0.97, "charge": 0.34, "angle_from_the_leaving_atom": 119}, {"atoms": "Si2–O4", "group": "O(O)", "length_ang": 1.803, "bond_order": 0.46, "charge": -0.57, "hydrogen_bonds_accepted": 1, "angle_from_the_leaving_atom": 73}, {"atoms": "Si2–H12", "group": "H", "length_ang": 1.497, "bond_order": 0.9, "charge": -0.17, "angle_from_the_leaving_atom": 128}, {"atoms": "Si2–H13", "group": "H", "length_ang": 1.552, "bond_order": 0.76, "charge": -0.25, "angle_from_the_leaving_atom": 83}], "other_changing_bonds": [{"atoms": "Si3–O4", "length_ang": 2.583, "bond_order": 0.17}, {"atoms": "O4–O5", "length_ang": 1.645, "bond_order": 0.78}, {"atoms": "O5–H17", "length_ang": 1.463, "bond_order": 0.22}, {"atoms": "O8–H17", "length_ang": 1.052, "bond_order": 0.61}]}, "the products' complex"], "barrier_at_25_C_kJ_per_mol": {"ωB97M-V": 140.4, "PBE0-D3(BJ)": 125.9, "r²SCAN-D4": 93.9, "LC-ωPBE-D3(BJ)": 162.5, "CCSD(T)": 143.0, "ωB97M-V in C-PCM": 147.8}}, "a_third_path": {"mechanism": "oxidation in one step", "points": ["the reactants' complex", {"point": "saddle 5", "what": "Between the two ends of its descents, Si2–O4 forms, Si3–O4 forms, Si2–Si3 breaks, O4–O5 breaks, H19 moves from O6 to O5, H20 moves from O8 to O6, H21 moves from O7 to O8 and H22 moves from O4 to O7.", "unstable_mode_per_cm": "532i", "that_mode_mostly_changes": ["O4–O5", "Si2–O4"], "free_energy_at_25_C_kJ_per_mol": {"ωB97M-V": 141.3, "PBE0-D3(BJ)": 123.1, "r²SCAN-D4": 87.6, "LC-ωPBE-D3(BJ)": 162.3, "CCSD(T)": 143.4, "ωB97M-V in C-PCM": 147.8}, "energy_without_thermal_terms_by_ωB97M-V_kJ_per_mol": 90.2, "centre": "Si2", "centre's_charge": 0.16, "centre's_neighbours": [{"atoms": "Si2–Si3", "group": "SiH₃(O), which leaves", "length_ang": 2.46, "bond_order": 0.7, "charge": 0.65}, {"atoms": "Si2–Si1", "group": "SiH₃", "length_ang": 2.347, "bond_order": 1.01, "charge": 0.39, "angle_from_the_leaving_atom": 104}, {"atoms": "Si2–O4", "group": "O(O)(Si)", "length_ang": 2.531, "bond_order": 0.18, "charge": -0.58, "hydrogen_bonds_accepted": 1, "angle_from_the_leaving_atom": 42}, {"atoms": "Si2–H12", "group": "H", "length_ang": 1.491, "bond_order": 0.94, "charge": -0.13, "angle_from_the_leaving_atom": 126}, {"atoms": "Si2–H13", "group": "H", "length_ang": 1.496, "bond_order": 0.93, "charge": -0.14, "angle_from_the_leaving_atom": 105}], "other_changing_bonds": [{"atoms": "Si3–O4", "length_ang": 1.801, "bond_order": 0.47}, {"atoms": "O4–O5", "length_ang": 1.653, "bond_order": 0.77}, {"atoms": "O6–H20", "length_ang": 1.422, "bond_order": 0.25}, {"atoms": "O7–H21", "length_ang": 1.449, "bond_order": 0.24}, {"atoms": "O8–H20", "length_ang": 1.068, "bond_order": 0.58}, {"atoms": "O8–H21", "length_ang": 1.057, "bond_order": 0.6}]}, "the products' complex"], "barrier_at_25_C_kJ_per_mol": {"ωB97M-V": 141.3, "PBE0-D3(BJ)": 123.1, "r²SCAN-D4": 87.6, "LC-ωPBE-D3(BJ)": 162.3, "CCSD(T)": 143.4, "ωB97M-V in C-PCM": 147.8}}, "net_reaction": {"about": "That bond's reaction with the neutral reagent, between separate molecules in the continuum with no explicit water, each at 1 mol/L but for water, which is pure. The path's own products may differ from these, as by taking up water. Against eight measured equilibria, ωB97M-V's net reactions are 28 kJ/mol (109%) too favourable for the four in which HF replaces a borate's OH, and 6 (47%) off on average for the rest.", "smiles": "OO + [SiH3][SiH2][SiH3] >> O + [SiH3]O[SiH2][SiH3]", "free_energy_at_25_C_kJ_per_mol": {"ωB97M-V": -490.0, "PBE0-D3(BJ)": -463.2, "r²SCAN-D4": -476.5, "LC-ωPBE-D3(BJ)": -479.0, "CCSD(T)": -498.5, "ωB97M-V in C-PCM": -492.0}, "energy_without_thermal_terms_by_ωB97M-V_kJ_per_mol": -505.6}, "starts_in_the_search": 7945, "series": ["Si–SiH₃, with H or SiH₃ on the centre, in which what changes is the number of SiH₃ groups on the centre", "Si(SiH₃)–SiH₃, with H or OH on the centre, in which what changes is the number of OH groups on the centre", "Si(SiH₃)–SiH₃, with H or F on the centre, in which what changes is the number of F groups on the centre", "MH₂ with two M′H₃ groups, one of which leaves, in which what changes is the elements M and M′", "SiH₂(SiH₃)–SiH₃ with each etchant"], "structures_ang": {"the separate cluster": ["Si 0.111 -1.782 0.814", "Si -0.860 0.305 0.353", "Si 0.521 1.559 -1.073", "H 0.327 -2.533 -0.451", "H 1.427 -1.596 1.481", "H -0.759 -2.597 1.703", "H -2.189 0.105 -0.289", "H -1.071 1.049 1.626", "H -0.070 2.893 -1.359", "H 0.709 0.839 -2.360", "H 1.854 1.757 -0.445"], "the reactants' complex": ["Si 0.382 2.666 -1.154", "Si -1.430 1.373 -0.410", "Si -2.032 -0.194 -2.050", "O -0.482 -2.516 0.171", "O -0.018 -3.113 1.400", "O -0.166 -1.005 3.066", "O 1.952 0.254 1.887", "O 1.770 -1.120 -0.532", "H -0.029 3.497 -2.317", "H 1.497 1.781 -1.585", "H 0.884 3.567 -0.083", "H -2.589 2.267 -0.136", "H -1.074 0.685 0.858", "H -0.860 -1.023 -2.431", "H -2.511 0.520 -3.264", "H -3.119 -1.091 -1.576", "H 0.324 -2.041 -0.155", "H -0.119 -2.366 2.055", "H 0.569 -0.464 2.680", "H -0.972 -0.501 2.874", "H 1.929 -0.147 0.989", "H 1.872 1.209 1.744", "H 2.548 -1.674 -0.705", "H 1.673 -0.567 -1.325"], "saddle 1": ["Si 1.601 1.814 1.280", "Si -0.578 1.576 0.438", "Si -1.932 0.262 1.850", "O 0.072 -1.713 1.018", "O -1.349 -1.439 0.845", "O 2.184 0.383 -2.266", "O -1.494 -1.633 -1.669", "O 0.903 -1.819 -1.547", "H 2.404 2.801 0.505", "H 1.563 2.286 2.693", "H 2.334 0.521 1.258", "H -1.135 2.957 0.318", "H -0.453 1.058 -0.955", "H -3.243 -0.240 1.330", "H -2.507 1.469 2.626", "H -1.279 -0.384 3.026", "H 0.071 -2.518 1.563", "H -0.261 -1.702 -1.754", "H -1.552 -1.518 -0.628", "H 1.561 1.121 -2.363", "H 2.620 0.309 -3.129", "H -1.786 -0.792 -2.057", "H 1.384 -0.982 -1.828", "H 0.872 -1.817 -0.555"], "intermediate 1": ["Si -2.420 -1.335 1.039", "Si -2.161 -0.330 -1.067", "Si -0.045 -1.001 -1.885", "O 0.484 0.825 -1.382", "O 1.938 0.993 -1.501", "O 2.943 0.098 0.680", "O -0.045 2.245 0.822", "O 1.271 0.611 2.401", "H -2.164 -2.799 0.955", "H -1.443 -0.766 2.008", "H -3.781 -1.152 1.617", "H -3.230 -0.872 -1.956", "H -2.444 1.126 -0.896", "H -0.622 -2.409 -2.221", "H 0.435 -0.720 -3.273", "H 0.988 -1.516 -0.935", "H 0.082 1.723 -0.021", "H 2.035 1.952 -1.640", "H 2.565 0.480 -0.198", "H 3.024 -0.865 0.556", "H 0.719 -0.162 2.605", "H -1.003 2.348 0.926", "H 2.202 0.279 1.470", "H 0.673 1.246 1.897"], "saddle 2": ["Si -2.309 -1.611 0.938", "Si -2.231 0.005 -0.765", "Si -0.188 -0.552 -1.978", "O 0.124 1.032 -1.168", "O 1.631 1.628 -1.376", "O 3.053 0.280 0.144", "O 1.618 -0.254 2.140", "O 0.069 1.815 1.491", "H -3.615 -1.648 1.655", "H -2.060 -2.971 0.387", "H -1.250 -1.335 1.947", "H -3.340 -0.272 -1.727", "H -2.540 1.322 -0.137", "H -0.980 -1.805 -2.420", "H 0.176 -0.084 -3.352", "H 0.933 -1.290 -1.319", "H 1.112 -1.075 2.028", "H 1.500 2.525 -1.021", "H 2.437 0.876 -0.505", "H 3.296 -0.529 -0.341", "H -0.029 1.560 0.542", "H 0.951 0.480 2.030", "H 2.475 -0.007 0.973", "H -0.832 1.911 1.834"], "the products' complex": ["Si 1.618 -1.613 -1.942", "Si 0.098 -2.297 -0.284", "Si 1.076 -0.504 2.075", "O -2.390 0.373 0.783", "O 0.056 -1.200 0.969", "O 0.457 2.326 -0.795", "O -1.688 0.953 -1.828", "O -1.100 2.737 1.443", "H 1.717 -2.668 -2.986", "H 2.962 -1.406 -1.341", "H 1.181 -0.344 -2.578", "H 0.491 -3.625 0.257", "H -1.283 -2.385 -0.815", "H 0.241 0.225 3.051", "H 1.992 0.432 1.380", "H 1.866 -1.560 2.753", "H -2.006 1.221 1.114", "H -1.682 -0.277 0.949", "H -0.224 1.775 -1.254", "H 1.202 1.728 -0.634", "H -1.532 0.137 -2.327", "H -2.027 0.660 -0.946", "H -0.449 2.643 0.704", "H -0.575 2.669 2.254"], "saddle 3": ["Si -0.376 1.781 -0.552", "Si 0.455 0.872 1.451", "Si 0.880 2.977 2.558", "O 0.010 -1.027 0.479", "O 0.190 -2.133 1.408", "O -0.518 -2.275 -2.869", "O 1.504 -1.685 -1.548", "O -2.023 -1.784 -0.951", "H -1.757 2.288 -0.313", "H 0.454 2.954 -0.945", "H -0.434 0.862 -1.720", "H -0.485 0.316 2.466", "H 1.847 0.348 1.494", "H -0.309 3.887 2.618", "H 1.955 3.796 1.911", "H 1.315 2.821 3.984", "H -1.296 -1.431 -0.331", "H -0.388 -1.881 2.151", "H -0.526 -3.226 -3.079", "H 0.408 -2.045 -2.389", "H 1.002 -1.386 -0.715", "H 1.958 -0.896 -1.884", "H -1.245 -2.093 -2.108", "H -2.623 -1.041 -1.117"], "intermediate 2": ["Si -0.247 1.777 -0.598", "Si 0.424 0.787 1.435", "Si 0.728 2.954 2.541", "O 0.141 -0.970 0.512", "O 0.409 -2.099 1.392", "O -0.618 -2.291 -2.817", "O 1.493 -1.650 -1.658", "O -2.003 -1.770 -0.809", "H -1.490 2.563 -0.355", "H 0.799 2.751 -1.019", "H -0.513 0.888 -1.763", "H -0.577 0.311 2.437", "H 1.841 0.373 1.648", "H -0.485 3.837 2.598", "H 1.792 3.836 1.953", "H 1.136 2.805 3.979", "H -1.255 -1.400 -0.245", "H -0.349 -2.077 2.004", "H -0.629 -3.246 -3.006", "H 0.333 -2.042 -2.409", "H 1.068 -1.335 -0.801", "H 1.916 -0.868 -2.048", "H -1.292 -2.100 -2.019", "H -2.620 -1.034 -0.951"], "saddle 4": ["Si 1.167 -1.737 -0.831", "Si 0.793 -1.367 1.458", "Si -1.467 -1.677 2.336", "O -0.006 0.249 1.425", "O 0.948 1.512 0.975", "O 1.235 2.059 -3.107", "O -1.920 0.578 -0.559", "O -0.245 2.466 -1.015", "H 2.449 -2.466 -1.064", "H 1.219 -0.503 -1.667", "H 0.088 -2.592 -1.407", "H 2.010 -0.887 2.186", "H 0.957 -2.860 1.850", "H -1.275 -1.999 3.782", "H -1.952 -2.925 1.675", "H -2.586 -0.696 2.266", "H 0.305 2.138 -0.181", "H -1.348 0.384 0.226", "H 0.858 2.060 1.773", "H 1.491 1.121 -3.116", "H 0.766 2.199 -3.946", "H -2.782 0.835 -0.196", "H 0.314 2.302 -1.850", "H -1.020 1.806 -1.014"], "saddle 5": ["Si -2.993 -1.929 -2.125", "Si -2.250 -0.626 -0.321", "Si 0.064 -1.383 0.029", "O 0.089 0.236 -0.760", "O 1.550 0.830 -1.257", "O 3.300 0.749 0.727", "O -0.119 2.308 0.953", "O 1.849 1.839 2.425", "H -2.389 -1.435 -3.393", "H -2.581 -3.349 -1.953", "H -4.474 -1.909 -2.296", "H -2.684 0.778 -0.574", "H -2.990 -1.071 0.901", "H -0.587 -2.670 0.574", "H 0.911 -2.041 -1.017", "H 0.857 -1.036 1.247", "H -0.977 2.296 1.405", "H 1.710 0.226 -2.003", "H 2.685 0.732 -0.068", "H 2.520 1.367 1.742", "H 0.976 2.043 1.865", "H -0.132 1.543 0.312", "H 4.050 1.310 0.474", "H 1.616 1.190 3.113"]}, "run_times": ["search by a learned potential (OrbMol-v2) plus a model of solvation (24 atoms): 966 s on 32 vCPUs (AMD EPYC).", "convergence of saddles, with the descents to their ends, by B3LYP-D4 in C-PCM water, in PySCF, 5 runs (24 atoms): 281 to 720 s each on 8 vCPUs (AMD EPYC, Intel Xeon).", "relaxation of the lowest candidates by B3LYP-D4 in C-PCM water, in PySCF, 5 runs (24 atoms): 36 to 323 s each on 8 vCPUs (AMD EPYC, Intel Xeon).", "vibrations by B3LYP-D4 in C-PCM water, in PySCF, 9 runs (24 atoms): 383 to 552 s each on 16 vCPUs (AMD EPYC, Intel Xeon).", "def2-TZVPD single points in PySCF, in four functionals in SMD water, and in ωB97M-V also in C-PCM and a vacuum, 14 runs (3 to 24 atoms): 18 to 810 s each on 4 vCPUs (AMD EPYC, Intel Xeon).", "search by a learned potential (OrbMol-v2) plus a model of solvation, 3 runs (11 to 13 atoms): 46 to 121 s each on 16 vCPUs (AMD EPYC).", "relaxation of the lowest candidates by B3LYP-D4 in C-PCM water, in PySCF, 5 runs (3 to 13 atoms): 17 to 130 s each on 4 vCPUs (AMD EPYC).", "vibrations by B3LYP-D4 in C-PCM water, in PySCF, 5 runs (3 to 13 atoms): 7 to 184 s each on 4 vCPUs (AMD EPYC, Intel Xeon).", "search by a learned potential (OrbMol-v2) plus a model of solvation, 2 runs (3 to 4 atoms): 10 to 60 s each on 4 vCPUs (AMD EPYC)."]}